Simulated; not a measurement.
{"material": "amorphous SiO₂/largely crystalline HfO₂ with an oxide layer of 50% Ba and 50% Bi", "family": "dipole layers between amorphous silica and largely crystalline hafnia", "design": {"dopant": "Ba", "codopant": "Bi", "share": 50}, "added_cations_1e14_per_cm2": {"Ba": 3.63, "Bi": 3.63}, "method": "Learned potentials made this structure. NEP89 quenched the two films, and PET-MAD relaxed them, and then, with every mass set to 25 u, melted the middle of the stack at 5000 K, held it at 3200 K for 4.5 ps, cooled it to 1400 K in 9 ps and then to 100 K, and relaxed it. r²SCAN at 500 eV (PAW, Γ point, dipole correction) then relaxed it for up to 12 steps, towards 0.12 eV/Å. Atoms tagged 0 stayed where the potentials put them, and those tagged 2 moved as one body. The undoped stacks' and crystalline oxides' values were calculated beforehand in the DFT code, with the same PAW files. A threshold shift is the vacuum step of a blank, which is the same stack with a layer of HfO₂, less this stack's.", "check_against_measurements": "This method missed its check: for six elements, differences between mean shifts were 0.32 V off, where 0.25 was allowed and predicting no change gives 0.44. That supports a large change's direction, and not its size. The other quantities are unchecked. No measured shift was compared for Ba. No measured shift was compared for Bi.", "limits": "There is no silicon channel, gate metal or fixed charge, and the layer was put at the interface by hand. The potentials have no explicit long-range electrostatics. PET-MAD's energies favour large dipoles more than r²SCAN's do, so it probably exaggerates differences between layers. The slab's free faces can set its gap. The melt's height is fixed by an assumed volume for each oxide, which the added thickness mostly repeats.", "note": "This is one small glass. Its step scatters from glass to glass by 0.6 to 1.2 V, depending on the layer, so only the mean of many is a prediction. A state's shares are as the DFT code divides it among the atoms, and another division would give other shares.", "zero_of_the_shifts": "The blank only adds HfO₂ to HfO₂, which should shift nothing, yet its vacuum step lies 0.26 ± 0.05 V from that of the stack with no layer, for an unknown cause. So the zero of these shifts is unsure by about that much, and those from the blank were mostly more negative than the measured ones.", "threshold_shift_of_all_cells_V": {"mean": -1.156, "standard_error": 0.077, "cells": 127, "mean_from_the_stack_with_no_layer": -0.893}, "r2SCAN": {"vacuum_step_hafnia_less_silica_eV": -1.159, "slab_gap_eV": 3.586, "highest_filled_state_shares": {"O": 0.9, "Si": 0.02, "Hf": 0.01, "Bi": 0.06, "Ba": 0.01}, "lowest_empty_state_shares": {"O": 0.45, "Si": 0.0, "Hf": 0.14, "Bi": 0.39, "Ba": 0.01}, "threshold_shift_V": -0.747, "largest_force_left_eV_per_angstrom": 0.115, "dopants": {"Ba": {"effective_coordination_number": 5.98, "oxygen_bond_angstrom": 2.721, "share_of_its_oxygens_on_Si": 0.45, "share_of_its_oxygens_on_Hf": 0.5}, "Bi": {"effective_coordination_number": 3.73, "oxygen_bond_angstrom": 2.204, "share_of_its_oxygens_on_Si": 0.33, "share_of_its_oxygens_on_Hf": 0.6}}, "Si_O_Si_bridges": 45, "oxygens_on_one_Si": 7, "O_O_bonds": 0}, "structure_from_the_learned_potentials": {"cell_angstrom": [10.5, 10.5, 30.0], "elements": "O O O O O Si O Si O O O O Si O Si O Si O Si O O O O Si O Si Si Si O Si O O O Si O Si Si O Si Si O O Si O O Si O Si O O O O O O O Si Si O O O O Si O O O O O O Si O O Si O Hf O O O O Hf Hf O O Hf O O Hf O O Hf O Hf O O O O O Hf O Hf O O O O O O O Hf O O O Hf Hf Hf O O Hf O Hf Hf O O O Hf Hf Hf O O O O O O Hf Hf Hf O O Hf O O O O O O Hf Bi O O O Ba Bi Ba O Ba O O O Ba O Bi O Bi O", "tags": "000101110101011001100000000101101110000000101101110011000101111110111101122221211211221121212222121122221221211221121212221111222112111211111212111111111111111111", "positions_angstrom": [[1.98, 3.914, 8.133], [7.871, 2.614, 8.251], [5.545, 5.747, 6.755], [4.983, 7.984, 10.46], [4.013, 0.08, 6.175], [0.198, 0.463, 12.093], [6.053, 5.393, 10.285], [1.33, 5.99, 11.488], [9.98, 6.447, 5.374], [7.513, 2.269, 13.551], [4.756, 4.007, 8.523], [3.668, 3.177, 13.555], [0.583, 4.335, 8.863], [7.174, 9.475, 10.022], [3.576, 8.216, 11.207], [0.914, 9.46, 9.113], [7.845, 2.907, 6.636], [7.412, 4.171, 12.185], [2.011, 10.492, 9.729], [8.814, 4.104, 6.115], [8.344, 1.584, 5.801], [6.611, 7.559, 8.432], [1.002, 4.284, 5.72], [5.262, 9.753, 6.791], [1.362, 9.98, 6.599], [8.335, 0.04, 6.323], [10.143, 5.045, 6.214], [7.097, 2.474, 11.839], [5.351, 8.254, 6.168], [7.691, 7.447, 12.974], [0.978, 9.879, 12.965], [2.798, 0.661, 8.427], [0.18, 6.759, 12.313], [7.772, 10.094, 11.382], [10.481, 1.79, 13.029], [9.176, 7.733, 6.012], [5.084, 4.227, 6.953], [10.095, 8.07, 7.309], [2.203, 3.553, 6.545], [0.196, 9.522, 7.664], [6.27, 3.27, 6.385], [4.989, 9.603, 8.378], [3.43, 4.493, 12.715], [9.394, 0.018, 7.578], [8.413, 2.29, 10.843], [5.077, 4.104, 10.13], [2.123, 1.965, 6.24], [4.636, 7.272, 13.877], [9.344, 10.415, 11.343], [7.974, 6.664, 11.597], [6.756, 10.362, 6.662], [8.835, 9.25, 5.394], [3.958, 8.354, 12.804], [6.739, 0.77, 11.842], [10.26, 2.956, 9.036], [2.582, 0.539, 6.828], [6.294, 7.138, 6.885], [3.071, 9.672, 10.682], [7.734, 7.048, 6.204], [6.244, 7.079, 13.596], [5.803, 2.801, 10.804], [7.498, 5.26, 10.979], [8.685, 7.158, 14.228], [2.498, 7.044, 11.01], [1.26, 0.938, 10.83], [10.331, 5.324, 7.816], [8.5, 4.687, 9.843], [0.82, 5.166, 10.213], [8.731, 3.104, 9.508], [3.822, 4.396, 11.113], [3.7, 4.014, 6.137], [5.932, 8.686, 9.353], [7.002, 3.717, 19.411], [1.792, 7.368, 23.099], [5.289, 0.685, 24.626], [0.041, 0.998, 22.8], [5.288, 3.492, 24.564], [2.194, 10.286, 19.478], [8.792, 2.118, 23.094], [7.186, 1.805, 20.213], [9.25, 3.053, 16.021], [1.789, 0.685, 24.622], [3.558, 3.193, 20.45], [8.025, 10.336, 20.122], [5.293, 8.745, 24.573], [5.292, 7.369, 23.103], [0.502, 5.787, 19.137], [1.939, 7.545, 20.916], [3.542, 10.033, 24.198], [0.398, 5.403, 15.356], [0.043, 10.035, 24.196], [10.236, 0.473, 18.442], [3.541, 0.999, 22.806], [8.792, 5.932, 24.624], [5.287, 5.931, 24.626], [7.045, 8.777, 22.621], [7.894, 3.527, 17.46], [0.041, 6.251, 22.804], [1.367, 1.662, 18.705], [3.628, 7.792, 18.916], [1.79, 5.931, 24.62], [3.541, 6.252, 22.804], [1.788, 3.492, 24.559], [7.041, 6.253, 22.811], [9.478, 8.455, 18.478], [3.535, 3.521, 22.609], [0.039, 4.781, 24.189], [5.502, 7.208, 21.058], [0.041, 8.772, 22.618], [8.813, 5.165, 20.695], [0.571, 4.466, 17.158], [3.537, 4.782, 24.19], [5.29, 2.117, 23.097], [8.897, 2.34, 21.01], [2.021, 4.639, 20.708], [7.042, 10.035, 24.202], [5.317, 2.229, 20.995], [1.79, 2.117, 23.09], [6.753, 8.62, 20.182], [1.794, 8.743, 24.568], [8.79, 3.493, 24.563], [0.036, 3.523, 22.606], [9.177, 6.573, 19.227], [2.627, 6.097, 19.418], [0.031, 4.034, 20.609], [1.605, 2.223, 20.795], [7.039, 3.526, 22.611], [7.041, 1.002, 22.813], [8.793, 8.744, 24.576], [5.179, 9.848, 20.249], [7.449, 1.553, 18.175], [7.039, 4.782, 24.195], [6.519, 5.323, 20.575], [3.343, 9.023, 20.457], [8.738, 7.814, 20.916], [8.796, 0.686, 24.624], [8.414, 10.248, 17.829], [4.509, 4.942, 19.961], [2.413, 5.204, 17.626], [7.071, 6.6, 19.178], [8.957, 5.291, 17.602], [3.55, 8.775, 22.616], [6.771, 9.025, 18.144], [8.792, 7.371, 23.104], [9.409, 3.397, 13.937], [7.638, 9.017, 12.61], [1.861, 4.912, 12.585], [4.942, 0.927, 15.428], [6.869, 6.841, 16.409], [0.31, 7.268, 14.33], [3.172, 0.705, 13.206], [4.525, 7.825, 15.362], [4.408, 9.831, 17.382], [10.421, 3.208, 18.813], [1.484, 2.667, 16.907], [4.067, 5.784, 13.54], [4.02, 3.442, 16.242], [8.139, 10.273, 15.907], [6.718, 0.369, 14.458], [3.385, 2.25, 18.732], [10.2, 9.569, 20.353], [6.458, 4.287, 16.509]]}, "structure_after_r2SCAN": {"cell_angstrom": [10.5, 10.5, 30.0], "elements": "O O O O O Si O Si O O O O Si O Si O Si O Si O O O O Si O Si Si Si O Si O O O Si O Si Si O Si Si O O Si O O Si O Si O O O O O O O Si Si O O O O Si O O O O O O Si O O Si O Hf O O O O Hf Hf O O Hf O O Hf O O Hf O Hf O O O O O Hf O Hf O O O O O O O Hf O O O Hf Hf Hf O O Hf O Hf Hf O O O Hf Hf Hf O O O O O O Hf Hf Hf O O Hf O O O O O O Hf Bi O O O Ba Bi Ba O Ba O O O Ba O Bi O Bi O", "tags": "000101110101011001100000000101101110000000101101110011000101111110111101122221211211221121212222121122221221211221121212221111222112111211111212111111111111111111", "positions_angstrom": [[1.98, 3.914, 8.133], [7.871, 2.614, 8.251], [5.545, 5.747, 6.755], [5.031, 8.055, 10.495], [4.013, 0.08, 6.175], [0.171, 0.468, 12.019], [5.999, 5.438, 10.264], [1.326, 6.104, 11.391], [9.98, 6.447, 5.374], [7.444, 2.293, 13.474], [4.756, 4.007, 8.523], [3.527, 3.221, 13.464], [0.583, 4.335, 8.863], [7.214, 9.52, 9.909], [3.578, 8.258, 11.16], [0.914, 9.46, 9.113], [7.845, 2.907, 6.636], [7.378, 4.239, 12.137], [2.006, 10.505, 9.716], [8.814, 4.104, 6.115], [8.344, 1.584, 5.801], [6.611, 7.559, 8.432], [1.002, 4.284, 5.72], [5.262, 9.753, 6.791], [1.362, 9.98, 6.599], [8.335, 0.04, 6.323], [10.143, 5.045, 6.214], [7.064, 2.53, 11.796], [5.351, 8.254, 6.168], [7.689, 7.526, 12.847], [0.882, 9.824, 12.872], [2.798, 0.661, 8.427], [0.16, 6.913, 12.138], [7.795, 10.16, 11.257], [10.507, 1.773, 12.991], [9.176, 7.733, 6.012], [5.084, 4.227, 6.953], [10.095, 8.07, 7.309], [2.203, 3.553, 6.545], [0.196, 9.522, 7.664], [6.27, 3.27, 6.385], [4.989, 9.603, 8.378], [3.384, 4.563, 12.649], [9.394, 0.018, 7.578], [8.416, 2.376, 10.847], [5.036, 4.142, 10.118], [2.123, 1.965, 6.24], [4.621, 7.303, 13.795], [9.352, 10.513, 11.178], [7.948, 6.727, 11.478], [6.756, 10.362, 6.662], [8.835, 9.25, 5.394], [3.855, 8.356, 12.771], [6.741, 0.81, 11.715], [10.26, 2.956, 9.036], [2.582, 0.539, 6.828], [6.294, 7.138, 6.885], [3.082, 9.716, 10.661], [7.734, 7.048, 6.204], [6.224, 7.225, 13.454], [5.753, 2.847, 10.804], [7.462, 5.309, 10.917], [8.676, 7.198, 14.09], [2.515, 7.096, 10.846], [1.272, 0.966, 10.807], [10.331, 5.324, 7.816], [8.453, 4.725, 9.772], [0.812, 5.168, 10.201], [8.728, 3.142, 9.49], [3.75, 4.436, 11.05], [3.7, 4.014, 6.137], [5.951, 8.705, 9.338], [6.975, 3.701, 19.116], [1.75, 7.357, 22.776], [5.248, 0.674, 24.304], [-0.0, 0.987, 22.477], [5.247, 3.481, 24.242], [2.205, 10.269, 19.125], [8.751, 2.107, 22.771], [7.15, 1.783, 19.913], [9.314, 3.059, 15.812], [1.748, 0.674, 24.299], [3.528, 3.18, 20.138], [8.01, 10.318, 19.819], [5.252, 8.734, 24.25], [5.251, 7.358, 22.78], [0.476, 5.767, 18.85], [1.894, 7.534, 20.597], [3.501, 10.022, 23.875], [0.318, 5.38, 15.071], [0.002, 10.024, 23.873], [10.222, 0.444, 18.12], [3.5, 0.988, 22.484], [8.75, 5.921, 24.301], [5.245, 5.92, 24.303], [7.004, 8.766, 22.298], [7.885, 3.516, 17.193], [-0.0, 6.24, 22.482], [1.344, 1.641, 18.392], [3.612, 7.769, 18.624], [1.748, 5.92, 24.297], [3.5, 6.241, 22.481], [1.746, 3.481, 24.236], [6.999, 6.242, 22.488], [9.438, 8.428, 18.151], [3.493, 3.51, 22.286], [-0.003, 4.77, 23.866], [5.462, 7.185, 20.74], [-0.0, 8.761, 22.295], [8.776, 5.157, 20.399], [0.532, 4.434, 16.861], [3.496, 4.771, 23.868], [5.249, 2.106, 22.774], [8.863, 2.324, 20.685], [1.998, 4.624, 20.401], [7.001, 10.024, 23.88], [5.279, 2.225, 20.678], [1.749, 2.106, 22.768], [6.719, 8.604, 19.876], [1.753, 8.732, 24.245], [8.748, 3.482, 24.24], [-0.005, 3.512, 22.283], [9.161, 6.556, 18.933], [2.607, 6.075, 19.107], [0.006, 4.019, 20.298], [1.568, 2.207, 20.475], [6.998, 3.515, 22.288], [7.0, 0.992, 22.49], [8.752, 8.733, 24.253], [5.148, 9.835, 19.949], [7.426, 1.536, 17.883], [6.998, 4.771, 23.872], [6.497, 5.302, 20.272], [3.306, 8.998, 20.146], [8.712, 7.817, 20.602], [8.755, 0.675, 24.301], [8.391, 10.244, 17.519], [4.479, 4.918, 19.618], [2.371, 5.219, 17.307], [7.05, 6.593, 18.888], [8.934, 5.282, 17.325], [3.508, 8.764, 22.294], [6.746, 9.042, 17.847], [8.751, 7.36, 22.781], [9.416, 3.442, 13.752], [7.71, 9.091, 12.488], [1.854, 5.112, 12.566], [4.873, 0.998, 15.237], [6.86, 6.843, 16.196], [0.295, 7.321, 14.173], [3.022, 0.781, 13.202], [4.509, 7.819, 15.288], [4.366, 9.887, 17.162], [10.389, 3.183, 18.51], [1.475, 2.649, 16.606], [4.145, 5.784, 13.463], [4.036, 3.489, 16.069], [8.115, 10.338, 15.606], [6.61, 0.366, 14.236], [3.368, 2.224, 18.43], [10.162, 9.548, 20.03], [6.483, 4.275, 16.22]]}, "run_times": ["melt and quench of 2 cells with the learned potential PET-MAD, 64 runs (162 atoms): 2,281 to 5,493 s each on 4 vCPUs (AMD EPYC, Intel Xeon).", "r²SCAN relaxation, 128 runs (162 atoms): 98 to 1,058 s each on 16 vCPUs (AMD EPYC, Intel Xeon).", "HSE06 single point, 4 runs (162 atoms): 398 to 1,083 s each on 16 vCPUs (AMD EPYC, Intel Xeon)."]}